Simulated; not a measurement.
{"material": "amorphous Ti₀.₈Si₀.₂O₂ on 4H-SiC", "family": "amorphous insulators on GaN and silicon carbide", "design": {"channel": "4H-SiC", "host": "Ti", "guest": "Si", "share": 0.2, "nitrogen": 0}, "what": "one cell of amorphous Ti₀.₈Si₀.₂O₂", "formula": "Ti28O70Si7", "method": "Quenched from the melt with the learned potential PET-MAD, which also gave the vibrations, and relaxed with its cell in r²SCAN (our DFT code). The gap with vibrations is from one snapshot, so its difference from the gap at rest is noisy. A gap is at Γ. It passes over one filled level for every 20 anions, and up to as many empty ones that are spread over fewer than ten atoms. Our DFT code is version 0.2.0, and VASP is version 6.6.1, in our patched build r10. PET-MAD gives forces in two ways, as the gradient of its energy and by a quicker direct prediction, which needn't agree with it. This cell was quenched with the gradient, and the glasses in the method's own check against measurements with the direct forces. The optical permittivity is from r²SCAN in VASP.", "check_against_measurements": {"summary": "Barriers for holes were compared with 18 photoemission values from three groups, mostly of simple oxides on GaN. A change of insulator within one group's values was 0.63 eV off, against 1.03 eV for predicting no change, but among the metal oxides alone it was hardly better than predicting no change. Barriers for electrons failed the same check (1.6 eV off, no better than no change), and oxynitrides, the interface's own dipole and the other properties are unchecked.", "properties": {"barrier for holes": {"bar": "missed, with an error in a change of 0.63 eV, where 0.5 was allowed and predicting no change gives 1.03", "least_change_taken_as_resolved": "0.65 eV"}}, "failed": {"barrier for electrons": "an error in a change of 1.63 eV, against a bar of 0.50 and 1.60 for predicting no change"}}, "known_limit": "Against 12 measured cases on GaN and SiC, ten of this method's conduction edges were within about 0.8 eV, as often high as low. MgO's was about 3 eV too low, and that of an oxide of Al and Ti 1.5 eV too high. So a change in the barrier for electrons between insulators was no better than predicting none.", "caveats": ["By our own rule, a cell is partly crystallised if its cations' strongest Bragg peak is over half a perfect crystal's. Glassy ones have 0.15 to 0.4 of it, and some lie between.", "The hybrid's gaps of these glasses can miss those of real films by about 2 eV either way. Silica's is 9.9 eV against a measured 8.9 (Afanas'ev and Stesmans, 2000), and MgO's barriers on GaN are 2.3 eV for holes and 0.1 for electrons, against a measured 1.2 and 2.8 (Supardan and colleagues, 2019)."], "quench_ps": 13.8, "partly_crystallised": false, "density_g_cm3": 2.816, "optical_permittivity_zz": 3.623, "gap_ev": {"r2scan": 3.588, "hse06": 4.795, "dielectric_dependent_pbe0": 5.82, "dielectric_dependent_pbe0_with_vibrations": 5.485}, "cations": {"Si": {"anions_around": 4.0, "median_bond_angstrom": 1.627}, "Ti": {"anions_around": 4.893, "median_bond_angstrom": 1.875}}, "largest_force_left_ev_angstrom": 0.038, "structure_from_learned_potential": {"lattice_angstrom": [[11.637, 0.0, 0.0], [0.0, 11.637, 0.0], [0.0, 0.0, 11.637]], "sites_fractional": [["O", 0.1849, 0.9931, 0.6105], ["Ti", 0.2965, 0.8911, 0.6782], ["Ti", 0.2237, 0.572, 0.2763], ["O", 0.4733, 0.9573, 0.9533], ["Si", 0.0824, 0.9848, 0.7034], ["O", 0.4255, 0.9692, 0.6752], ["O", 0.1064, 0.2386, 0.5533], ["Si", 0.9511, 0.4594, 0.2565], ["O", 0.9749, 0.5172, 0.8696], ["O", 0.3994, 0.3669, 0.7653], ["Ti", 0.5039, 0.4796, 0.3021], ["O", 0.7958, 0.6951, 0.8265], ["O", 0.3725, 0.5662, 0.2466], ["Ti", 0.8269, 0.8756, 0.2803], ["O", 0.5752, 0.251, 0.6083], ["O", 0.6744, 0.8275, 0.2416], ["O", 0.9897, 0.3797, 0.151], ["O", 0.346, 0.1295, 0.2114], ["O", 0.1612, 0.4065, 0.003], ["Ti", 0.8593, 0.8344, 0.7624], ["O", 0.4735, 0.6222, 0.8677], ["O", 0.0218, 0.582, 0.2457], ["Ti", 0.4916, 0.577, 0.0226], ["O", 0.4257, 0.4329, 0.0008], ["O", 0.646, 0.5791, 0.9733], ["O", 0.7861, 0.5618, 0.5127], ["O", 0.7815, 0.1609, 0.7058], ["Ti", 0.7221, 0.2497, 0.9931], ["O", 0.3391, 0.1665, 0.5987], ["O", 0.9581, 0.3986, 0.3826], ["O", 0.0196, 0.0936, 0.7617], ["Ti", 0.7104, 0.12, 0.2604], ["Ti", 0.1589, 0.7811, 0.8996], ["Ti", 0.6245, 0.5872, 0.5347], ["O", 0.4436, 0.7245, 0.0476], ["O", 0.615, 0.7381, 0.5387], ["O", 0.6571, 0.1023, 0.9497], ["O", 0.4703, 0.3338, 0.264], ["Ti", 0.3381, 0.6331, 0.5256], ["O", 0.332, 0.559, 0.6595], ["Ti", 0.737, 0.5232, 0.1054], ["O", 0.6999, 0.1797, 0.3974], ["O", 0.2881, 0.3707, 0.5565], ["O", 0.2567, 0.207, 0.3925], ["O", 0.3167, 0.7801, 0.5688], ["O", 0.633, 0.4551, 0.4058], ["Ti", 0.5357, 0.8984, 0.2722], ["Si", 0.3029, 0.4251, 0.6844], ["O", 0.6126, 0.0459, 0.5906], ["O", 0.8607, 0.2062, 0.937], ["Ti", 0.87, 0.1089, 0.8163], ["Ti", 0.7068, 0.1909, 0.5656], ["O", 0.0366, 0.1758, 0.3385], ["O", 0.6775, 0.2262, 0.1517], ["Ti", 0.2448, 0.8677, 0.1772], ["Ti", 0.1825, 0.1407, 0.2697], ["O", 0.5885, 0.794, 0.8204], ["Ti", 0.6261, 0.6428, 0.8194], ["O", 0.0534, 0.6866, 0.0321], ["O", 0.1541, 0.2221, 0.1385], ["Ti", 0.6315, 0.8973, 0.5303], ["Ti", 0.4667, 0.3207, 0.8996], ["O", 0.8345, 0.9554, 0.8479], ["O", 0.1805, 0.415, 0.7511], ["O", 0.9034, 0.0956, 0.513], ["Ti", 0.7913, 0.4372, 0.4288], ["Ti", 0.9203, 0.649, 0.9268], ["O", 0.5836, 0.5332, 0.176], ["O", 0.8215, 0.3114, 0.5238], ["Si", 0.2456, 0.2408, 0.5251], ["O", 0.7741, 0.8679, 0.6293], ["O", 0.3923, 0.8631, 0.2202], ["Ti", 0.4726, 0.1934, 0.1854], ["Si", 0.1265, 0.3559, 0.1267], ["O", 0.4703, 0.5775, 0.4543], ["Si", 0.5214, 0.0843, 0.9342], ["Ti", 0.1293, 0.4903, 0.8756], ["Ti", 0.4764, 0.1252, 0.6561], ["O", 0.4636, 0.1885, 0.0195], ["O", 0.6173, 0.5587, 0.6864], ["O", 0.165, 0.7283, 0.2195], ["O", 0.1714, 0.9841, 0.2434], ["Ti", 0.4545, 0.8013, 0.9073], ["O", 0.8134, 0.4884, 0.2588], ["O", 0.5621, 0.0557, 0.2356], ["Ti", 0.8827, 0.9409, 0.5203], ["O", 0.7406, 0.9373, 0.4257], ["O", 0.9335, 0.7942, 0.1943], ["O", 0.1945, 0.63, 0.8708], ["O", 0.1903, 0.4269, 0.2297], ["Si", 0.0306, 0.7017, 0.1685], ["O", 0.9373, 0.8644, 0.4033], ["O", 0.2131, 0.8577, 0.0255], ["O", 0.6175, 0.3274, 0.8961], ["O", 0.4756, 0.1494, 0.8162], ["O", 0.7742, 0.3966, 0.0409], ["O", 0.1565, 0.909, 0.7957], ["O", 0.8272, 0.0191, 0.2256], ["Ti", 0.9777, 0.2321, 0.4658], ["O", 0.3247, 0.8028, 0.821], ["O", 0.2224, 0.5903, 0.4281], ["O", 0.8452, 0.6261, 0.0624], ["O", 0.9793, 0.9005, 0.654], ["O", 0.5143, 0.902, 0.4211], ["O", 0.9954, 0.7732, 0.8473]]}, "structure_after_r2scan": {"lattice_angstrom": [[11.646, 0.122, -0.028], [0.122, 11.597, 0.063], [-0.028, 0.063, 11.6]], "sites_fractional": [["O", 0.1831, 0.9926, 0.6076], ["Ti", 0.2971, 0.8915, 0.6769], ["Ti", 0.2222, 0.5698, 0.2786], ["O", 0.4759, 0.9563, 0.9584], ["Si", 0.0807, 0.9841, 0.7005], ["O", 0.4267, 0.9669, 0.6745], ["O", 0.1039, 0.2387, 0.5562], ["Si", 0.9516, 0.4613, 0.2583], ["O", 0.9771, 0.5166, 0.869], ["O", 0.3995, 0.364, 0.7627], ["Ti", 0.5039, 0.4809, 0.3018], ["O", 0.7977, 0.6952, 0.8242], ["O", 0.3707, 0.5665, 0.248], ["Ti", 0.8262, 0.8755, 0.2776], ["O", 0.5687, 0.2524, 0.606], ["O", 0.6746, 0.8274, 0.2416], ["O", 0.9901, 0.383, 0.1518], ["O", 0.3446, 0.132, 0.2125], ["O", 0.1648, 0.4077, 0.0063], ["Ti", 0.8604, 0.8346, 0.7615], ["O", 0.4762, 0.6209, 0.8631], ["O", 0.0221, 0.5832, 0.2482], ["Ti", 0.4925, 0.5756, 0.0181], ["O", 0.4268, 0.4318, 0.0], ["O", 0.6483, 0.5823, 0.9723], ["O", 0.7862, 0.5634, 0.5135], ["O", 0.7776, 0.1625, 0.7067], ["Ti", 0.7236, 0.2491, 0.994], ["O", 0.3347, 0.1667, 0.6075], ["O", 0.9592, 0.3989, 0.3845], ["O", 0.0175, 0.0939, 0.7578], ["Ti", 0.7108, 0.1211, 0.2611], ["Ti", 0.1576, 0.7794, 0.9002], ["Ti", 0.6245, 0.5888, 0.534], ["O", 0.4397, 0.7218, 0.0452], ["O", 0.6144, 0.7405, 0.5392], ["O", 0.6594, 0.1003, 0.9582], ["O", 0.4701, 0.3353, 0.2658], ["Ti", 0.3378, 0.6338, 0.5246], ["O", 0.3305, 0.5581, 0.6588], ["Ti", 0.737, 0.5237, 0.105], ["O", 0.6986, 0.1817, 0.3982], ["O", 0.2845, 0.3705, 0.5547], ["O", 0.256, 0.2008, 0.3967], ["O", 0.3172, 0.7814, 0.5668], ["O", 0.6344, 0.4552, 0.4062], ["Ti", 0.536, 0.9012, 0.2699], ["Si", 0.301, 0.4241, 0.6825], ["O", 0.6118, 0.0476, 0.5901], ["O", 0.8619, 0.2045, 0.9376], ["Ti", 0.8699, 0.1088, 0.8159], ["Ti", 0.7025, 0.1938, 0.5654], ["O", 0.0364, 0.1764, 0.34], ["O", 0.6799, 0.2297, 0.1534], ["Ti", 0.2455, 0.8662, 0.1771], ["Ti", 0.1807, 0.1385, 0.2723], ["O", 0.5884, 0.7957, 0.8172], ["Ti", 0.6281, 0.6441, 0.8171], ["O", 0.0558, 0.682, 0.0323], ["O", 0.1509, 0.22, 0.1393], ["Ti", 0.6319, 0.8994, 0.5287], ["Ti", 0.4677, 0.3201, 0.8987], ["O", 0.8346, 0.9554, 0.847], ["O", 0.1804, 0.4147, 0.7515], ["O", 0.9041, 0.0935, 0.5127], ["Ti", 0.7919, 0.4389, 0.4296], ["Ti", 0.921, 0.6477, 0.9274], ["O", 0.5828, 0.5319, 0.1739], ["O", 0.8201, 0.3107, 0.5242], ["Si", 0.2426, 0.2397, 0.5278], ["O", 0.7747, 0.8685, 0.6271], ["O", 0.3942, 0.8627, 0.2173], ["Ti", 0.4695, 0.1957, 0.1865], ["Si", 0.1268, 0.356, 0.1291], ["O", 0.4713, 0.5794, 0.4541], ["Si", 0.5245, 0.0827, 0.9385], ["Ti", 0.1315, 0.491, 0.8766], ["Ti", 0.4759, 0.1239, 0.6575], ["O", 0.463, 0.1884, 0.0197], ["O", 0.6186, 0.5574, 0.6853], ["O", 0.1656, 0.7273, 0.2197], ["O", 0.1716, 0.9817, 0.2456], ["Ti", 0.4556, 0.8022, 0.9062], ["O", 0.8138, 0.4918, 0.2597], ["O", 0.5623, 0.0595, 0.2346], ["Ti", 0.8824, 0.939, 0.5176], ["O", 0.7398, 0.9403, 0.423], ["O", 0.9346, 0.7971, 0.1891], ["O", 0.1986, 0.6294, 0.8706], ["O", 0.1908, 0.4233, 0.2338], ["Si", 0.0321, 0.702, 0.1681], ["O", 0.9358, 0.8594, 0.401], ["O", 0.2101, 0.8578, 0.0257], ["O", 0.6186, 0.3266, 0.8951], ["O", 0.4823, 0.1462, 0.8169], ["O", 0.775, 0.3962, 0.0418], ["O", 0.1556, 0.908, 0.7941], ["O", 0.8288, 0.0206, 0.2244], ["Ti", 0.976, 0.2315, 0.4676], ["O", 0.3256, 0.8036, 0.8212], ["O", 0.2206, 0.5907, 0.43], ["O", 0.847, 0.625, 0.0632], ["O", 0.9799, 0.8986, 0.6524], ["O", 0.5139, 0.9063, 0.4188], ["O", 0.9955, 0.7734, 0.8486]]}, "run_times": ["r²SCAN and HSE06 on the channel's crystal in our DFT code (8 atoms): 8 s on 16 vCPUs (Intel Xeon).", "melt and quench of the insulator on the channel with PET-MAD, 10 runs (285 atoms): 580 to 1,775 s each on 16 vCPUs (AMD EPYC, Intel Xeon).", "r²SCAN relaxation of the stack in our DFT code, 10 runs (381 atoms): 153 to 373 s each on 16 vCPUs (AMD EPYC, Intel Xeon).", "melt, quench and vibrations of the glass with PET-MAD, on its energy's gradient, 6 runs (105 atoms): 3,309 to 5,382 s each on 4 vCPUs (AMD EPYC, Intel Xeon).", "r²SCAN relaxation of the glass in our DFT code, 6 runs (105 atoms): 160 to 700 s each on 16 vCPUs (AMD EPYC).", "levels of the glass in our DFT code, once with HSE06 and twice with dielectric-dependent PBE0, 6 runs (105 atoms): 289 to 649 s each on 16 vCPUs (AMD EPYC, Intel Xeon)."]}